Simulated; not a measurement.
{"formula": "TiNi12Sn3", "space_group": "P4/mmm", "property": "relaxed structure and formation energy", "method": {"name": "r²SCAN", "program": "dft", "known_error": "On alloys and other crystals with few anions or none in our tests, it missed measured formation enthalpies by 0.05 eV per atom and volumes by 1.5% on average. Its competing phases and elements may have used any of our builds. Put on one zero, their energies agreed within 0.13 meV per atom in nine of ten, but about one magnetic run in fifty ended in another state."}, "notes": ["A learned potential took the relaxation's first steps, and DFT finished it. No distortion of lower symmetry was looked for, except any that an order of spins or orbitals brings, so the crystal may be unstable against one.", "The values with spin–orbit coupling rest on a further run, with no atom moved. All the others leave it out.", "The hull is built from a list of measured and predicted phases of these elements, in the same method. Most of those were relaxed by a learned potential and then loosely by DFT, which in a few left the potential's cell as it was.", "In our tests the cohesive energies of 22 transition metals missed by 0.4 eV per atom on average, and a compound carries its elements' errors in proportion.", "The states at the Fermi level are averaged over about 0.1 eV.", "A label such as Ni1 counts that element's sites, in the structure's order.", "The formation energy is relative to ω-Ti (lower in r²SCAN than its usual form), ferromagnetic fcc Ni and grey Sn.", "Our list of phases has no other structure of this formula, so none was compared.", "r²SCAN puts grey tin, the reference for Sn, about 0.1 eV per atom too far below white tin, the metal (against the real difference in Mehl et al., arXiv:2010.07168). So a metal's formation energy can be about 0.1 eV too high for each Sn atom, as our fit to measured intermetallics also finds, with a wide scatter. That changes its energy above the hull only where elemental Sn is a competing phase."], "structure": {"cell": {"a": 3.667, "c": 14.571}, "sites": [["Ti", "1a", 0, 0, 0], ["Ni", "1c", 0.5, 0.5, 0], ["Ni", "1d", 0.5, 0.5, 0.5], ["Ni", "2h", 0.5, 0.5, 0.2463], ["Ni", "4i", 0, 0.5, 0.1175], ["Ni", "4i", 0, 0.5, 0.3726], ["Sn", "1b", 0, 0, 0.5], ["Sn", "2g", 0, 0, 0.2455]], "relaxed_in": "r²SCAN", "before_relaxation": {"source": "a calculated one from the Alexandria database", "space_group": "P4/mmm", "cell": {"a": 3.71, "c": 14.752}, "sites": [["Ti", "1a", 0, 0, 0], ["Ni", "1c", 0.5, 0.5, 0], ["Ni", "1d", 0.5, 0.5, 0.5], ["Ni", "2h", 0.5, 0.5, 0.246], ["Ni", "4i", 0, 0.5, 0.1171], ["Ni", "4i", 0, 0.5, 0.3725], ["Sn", "1b", 0, 0, 0.5], ["Sn", "2g", 0, 0, 0.2454]]}}, "values": {"formation_energy_eV_per_atom": -0.213, "energy_above_hull_meV_per_atom": 4, "cohesive_energy_eV_per_atom": 4.61, "band_gap_eV": 0.0, "states_at_fermi_level_per_eV_per_atom": 0.45, "unenhanced_sommerfeld_coefficient_mJ_per_K2_per_mol_of_atoms": 1.05, "density_g_per_cm3": 9.39, "volume_Å3_per_atom": 12.25, "magnetic_order": "none", "formation_energy_with_spin_orbit_eV_per_atom": -0.212, "band_gap_with_spin_orbit_eV": 0.0, "states_at_fermi_level_with_spin_orbit_per_eV_per_atom": 0.44, "dimensions_of_bonding": 3, "is_polar": false, "nearest_neighbours_Å": {"Ni–Ni": 2.51, "Ti–Ni": 2.51, "Ni–Sn": 2.59}, "neighbours": {"Ti": "12 Ni (8 at 2.51 and 4 at 2.59 Å) [cuboctahedron]", "Ni1": "8 Ni at 2.51 Å and 4 Ti at 2.59 Å [cuboctahedron]", "Ni2, Ni3 and Ni5": "4 Sn at 2.59 to 2.61 Å and 8 Ni at 2.59 to 2.62 Å [cuboctahedron]", "Ni4": "2 Ti at 2.51 Å, 8 Ni (2 at 2.51, 4 at 2.59 and 2 at 2.62 Å) and 2 Sn at 2.62 Å [cuboctahedron]", "Sn1 and Sn2": "12 Ni at 2.59 to 2.62 Å [cuboctahedron]"}, "shortest_distances_of_other_pairs_Å": {"Ti–Sn": 3.58, "Ti–Ti": 3.67, "Sn–Sn": 3.67}, "lowest_mixture_of_other_formulas": [{"formula": "Ni3Sn2", "space_group": "Pnma", "share_of_atoms": 0.469, "formation_energy_eV_per_atom": -0.215, "structure_is_from": "the Materials Project"}, {"formula": "Ni", "share_of_atoms": 0.281}, {"formula": "TiNi3", "space_group": "P6_3/mmc", "share_of_atoms": 0.25, "formation_energy_eV_per_atom": -0.465, "structure_is_from": "the Materials Project"}], "energy_above_that_mixture_meV_per_atom": 4}, "notes_on_the_results": {"notes": ["The relaxed crystal is itself among the listed phases, one from Alexandria.", "No lower state came from starting with parallel spins."]}, "run_times": {"relaxation_and_ground_state": ["The learned potential PET-OMat, first guess at the structure, which DFT may not use (16 atoms): 8 s on 4 vCPUs (Intel Xeon).", "r²SCAN single point, 4 runs (16 atoms): from 30 s (196 k-points, light settings) to 65 s (196 k-points, spin-polarised, light settings) on 4 vCPUs (Intel Xeon), summing to 3.1 min.", "r²SCAN single point (16 atoms, 1,176 k-points): 15 s on 16 vCPUs (AMD EPYC).", "r²SCAN relaxation (16 atoms, 196 k-points, 6 steps): 21 s on 16 vCPUs (Intel Xeon).", "r²SCAN single point with band energies (16 atoms, 256 k-points, bands at 130 k-points): 13 s on 16 vCPUs (AMD EPYC).", "r²SCAN single point with density of states (16 atoms, 98 k-points, 784-point k-mesh for the density of states): 11 s on 16 vCPUs (AMD EPYC).", "r²SCAN+SOC single point with density of states (16 atoms, 98 k-points, 784-point k-mesh for the density of states): 32 s on 16 vCPUs (AMD EPYC).", "Together these used 37 vCPU-minutes."]}}